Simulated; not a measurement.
{"formula": "Y2ScRhPd2Sn3", "space_group": "Amm2", "property": "optical response and colour of a metal", "method": {"name": "r²SCAN", "program": "dft", "known_error": "In our tests on 21 metals, its reflectance near 633 nm missed the measured one by 4 percentage points in the median, but by 19 to 28 in copper, TiN and AuAl₂, and in an earlier test by 38 in VN."}, "notes": ["The spectrum is that of independent particles, without local fields or spin–orbit coupling. The free electrons' damping isn't calculated, but taken as 0.1 eV. The transitions between bands are smeared by 0.1 eV, and their lifetimes, which would smooth peaks and dips, are left out.", "A reflectance is a flat surface's at normal incidence, and the colour is that of its mirror reflection in daylight. They and ε are means over polarisations. The film is free-standing and has that mean ε, and the sunlight is AM1.5G. The sphere is far smaller than the wavelength, and a value for a range is a mean over photon energy. The dip is the lowest clear local minimum from 390 to 750 nm, and its place is only rough.", "The lowest plasmon is taken as the first energy at which ε₁ rises through zero with an ε₂ under 2, or under 5 if that zero is sharp. The strongest peak of energy loss can lie far higher. Over 8 eV ε₁ often grazes zero, so the plasmon can be many eV wide, and another zero could have counted. Its energy hasn't been tested against measurement."], "structure": {"cell": {"a": 3.727, "b": 13.151, "c": 7.597}, "sites": [["Y", "4d", 0, 0.1996, 0], ["Sc", "2a", 0, 0, 0.4054], ["Rh", "2a", 0, 0, 0.7955], ["Pd", "4e", 0.5, 0.1623, 0.3027], ["Sn", "2b", 0.5, 0, 0.0671], ["Sn", "4e", 0.5, 0.1294, 0.6653]], "relaxed_in": "r²SCAN", "starting_structure": "a calculated one from the Open Quantum Materials Database"}, "values": {"unscreened_plasma_energy_of_free_electrons_eV": 3.1, "least_unscreened_plasma_energy_over_polarisations_eV": 1.84, "polarisation_of_plasmon_and_onset": "along a", "lowest_plasmon_eV": 14.39, "interband_onset_eV": null, "reflectance_percent": {"450 nm": 47, "550 nm": 49, "633 nm": 48, "650 nm": 47}, "permittivity_at_633_nm": {"ε1": 10, "ε2": 20}, "dip_in_reflectance": {"wavelength_nm": 440, "reflectance_percent": 46}, "interband_ε2": {"0.5 eV": 7.2, "0.75 eV": 4.7, "1 eV": 9.7, "1.25 eV": 26, "1.5 eV": 23, "2 eV": 20, "3 eV": 17, "5 eV": 8.1}, "colour_CIELAB": {"L*": 76, "a*": -3, "b*": 2, "C*": 3}, "sunlight_absorbed_by_an_opaque_piece_percent": 49, "daylight_through_a_10_nm_film_percent": 21, "width_of_hyperbolic_range_eV": 0.29, "absorption_of_a_small_sphere_in_water_um2_per_um3": {"400 to 700 nm": 12, "700 to 1350 nm": 3.9}, "mean_interband_ε2_from_800_to_2500_nm": 14}, "ground_state": {"method": "r²SCAN", "program": "dft", "energy_above_hull_meV_per_atom": 12, "magnetic_order": "none"}, "notes_on_the_results": {"notes": ["The free electrons' plasma energy is 3.10 eV (4.7 along a, 1.8 along b and 1.9 along c). The plasmon is given for light polarised along a, where the crystal conducts best. That polarisation's ε₁ first rises through zero at 0.90 eV, but with an ε₂ of 9.2 that is too damped to count as a plasmon. The lowest zero that is sharp, or has little loss, is the plasmon at 14.39 eV.", "Up to 8 eV, the mean ε₂ of the transitions between bands has a local peak of 26 at 1.3 eV. For light polarised along a, the ε₂ of the transitions between bands is already over 1 at 0.3 eV, the lowest energy that is looked at, so no onset is given. A clear window, in which it stays under 1 just above the plasmon, is looked for only where the plasmon lies under 5 eV.", "At 633 nm, by axis, ε is 6.9 + 12i along a, 9.8 + 23i along b and 14 + 24i along c. Depending on the polarisation, it reflects 40% along a, 52% along b and 52% along c, a contrast of 12 points.", "The absorption of a small sphere of it in water has no strong, clear peak between 0.5 and 5 eV, but rises to 68 μm² per μm³ by 5 eV. The sphere's plasmon needs ε₁ near −3.5 and a small ε₂.", "From 0.51 eV to 0.80 eV the crystal is hyperbolic: ε₁ is negative for one polarisation and positive for another, and in both larger in size than ε₂. The loss matters least at 0.61 eV, where ε is −38 + 14i along a, 11 + 8.9i along b and 15 + 5.3i along c. Its lower end is set by the positive ε₁, and just beyond it ε is 8.0 + 8.5i along c. Its upper end is set by the negative ε₁, and just beyond it ε is −8.7 + 9.3i along a."]}, "run_times": {"this_property": ["r²SCAN single point with independent-particle optics (9 atoms, 360 k-points, 90-point k-mesh for the optics, 150 bands, k·p interpolation between the k-points): 2.2 min on 4 vCPUs (AMD EPYC)."]}}